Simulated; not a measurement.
{"formula": "SrAg3As2", "space_group": "C2/m", "property": "electric field gradients and quadrupole couplings", "method": {"name": "r²SCAN", "program": "dft", "known_error": "In our tests on 74 crystals, 83 quadrupole couplings of various elements lay typically 10% from the measured ones, and within 25% four times in five, though small ones can be far off."}, "notes": ["The gradients are for atoms at rest. Vzz is the tensor's principal value of largest size. A coupling is the size of eQVzz/h, for the isotope's tabulated quadrupole moment Q (Stone, IAEA, INDC(NDS)-0833, 2021). A site's number counts its element's sites in the structure's order."], "caution": "Some of these results are doubtful; see the notes after them.", "values": {"sites": {"Sr": {"Vzz_1e21_V_per_m2": -0.42, "asymmetry": 0.19, "isotope": "87Sr", "quadrupole_coupling_size_MHz": 3.13, "highest_NQR_line_MHz": 0.521}, "Ag1": {"Vzz_1e21_V_per_m2": 6.22, "asymmetry": 0.64}, "Ag2": {"Vzz_1e21_V_per_m2": -4.99, "asymmetry": 0.58}, "Ag3": {"Vzz_1e21_V_per_m2": 9.8, "asymmetry": 0.04}, "As1": {"Vzz_1e21_V_per_m2": 2.05, "asymmetry": 0.47, "Vzz_axis": "towards a neighbouring Ag", "isotope": "75As", "quadrupole_coupling_size_MHz": 15.4, "highest_NQR_line_MHz": 7.97}, "As2": {"Vzz_1e21_V_per_m2": 22.1, "asymmetry": 0.16, "Vzz_axis": "towards a neighbouring As", "isotope": "75As", "quadrupole_coupling_size_MHz": 166, "highest_NQR_line_MHz": 83.4}}}, "structure": {"cell": {"a": 16.483, "b": 4.393, "c": 7.915, "beta": 115.71}, "sites": [["Sr", "4i", 0.1444, 0, 0.0617], ["Ag", "4i", 0.0538, 0, 0.3945], ["Ag", "4i", 0.3112, 0, 0.559], ["Ag", "4i", 0.4001, 0, 0.3186], ["As", "4i", 0.2012, 0, 0.7215], ["As", "4i", 0.4829, 0, 0.8274]], "relaxed_in": "r²SCAN", "starting_structure": "a calculated one from the Alexandria database"}, "ground_state": {"method": "r²SCAN", "program": "dft", "energy_above_hull_meV_per_atom": 29, "magnetic_order": "none"}, "notes_on_the_results": {"notes": ["By Löwdin's projections, As1's p orbital along the axis of Vzz holds 1.35 electrons, and the two across it 1.38 each on average; As2's p orbital along the axis of Vzz holds 1.05 electrons, and the two across it 1.43 each on average. These counts move charge from anions to cations, so they compare only between sites with like neighbours, and to about 0.03 electron. In our tests such counts followed large changes of a gradient, but not always those of about 10%.", "At Sr, Ag1, Ag2 and Ag3, a coarser mesh of k-points may change the gradient by up to a quarter, or by 0.04 × 10²¹ V/m² where it is small."]}, "run_times": {"this_property": ["r²SCAN single point with electric field gradients, 2 runs (12 atoms): 17 s (384 k-points) and 26 s (864 k-points) on 16 vCPUs (AMD EPYC).", "r²SCAN single point (12 atoms, 384 k-points): 27 s on 16 vCPUs (AMD EPYC).", "Together these used 19 vCPU-minutes."]}}